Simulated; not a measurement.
{"material": "amorphous SiO₂/largely crystalline HfO₂ with an oxide layer of 50% Ca and 50% La", "family": "dipole layers between amorphous silica and largely crystalline hafnia", "design": {"dopant": "Ca", "codopant": "La", "share": 50}, "added_cations_1e14_per_cm2": {"Ca": 3.63, "La": 3.63}, "method": "Learned potentials made this structure. NEP89 quenched the two films, and PET-MAD relaxed them, and then, with every mass set to 25 u, melted the middle of the stack at 5000 K, held it at 3200 K for 4.5 ps, cooled it to 1400 K in 9 ps and then to 100 K, and relaxed it. r²SCAN at 500 eV (PAW, Γ point, dipole correction) then relaxed it for up to 12 steps, towards 0.12 eV/Å. Atoms tagged 0 stayed where the potentials put them, and those tagged 2 moved as one body. The undoped stacks' and crystalline oxides' values were calculated beforehand in the DFT code, with the same PAW files. A threshold shift is the vacuum step of a blank, which is the same stack with a layer of HfO₂, less this stack's.", "check_against_measurements": "This method missed its check: for six elements, differences between mean shifts were 0.32 V off, where 0.25 was allowed and predicting no change gives 0.44. That supports a large change's direction, and not its size. The other quantities are unchecked. No measured shift was compared for Ca.", "limits": "There is no silicon channel, gate metal or fixed charge, and the layer was put at the interface by hand. The potentials have no explicit long-range electrostatics. PET-MAD's energies favour large dipoles more than r²SCAN's do, so it probably exaggerates differences between layers. The slab's free faces can set its gap. The melt's height is fixed by an assumed volume for each oxide, which the added thickness mostly repeats.", "note": "This is one small glass. Its step scatters from glass to glass by 0.6 to 1.2 V, depending on the layer, so only the mean of many is a prediction. A state's shares are as the DFT code divides it among the atoms, and another division would give other shares.", "zero_of_the_shifts": "The blank only adds HfO₂ to HfO₂, which should shift nothing, yet its vacuum step lies 0.26 ± 0.05 V from that of the stack with no layer, for an unknown cause. So the zero of these shifts is unsure by about that much, and those from the blank were mostly more negative than the measured ones.", "threshold_shift_of_all_cells_V": {"mean": -0.722, "standard_error": 0.076, "cells": 127, "mean_from_the_stack_with_no_layer": -0.454}, "r2SCAN": {"vacuum_step_hafnia_less_silica_eV": -0.296, "slab_gap_eV": 4.252, "highest_filled_state_shares": {"O": 0.95, "Si": 0.0, "Hf": 0.04, "Ca": 0.01, "La": 0.0}, "lowest_empty_state_shares": {"O": 0.58, "Si": 0.07, "Hf": 0.09, "Ca": 0.08, "La": 0.18}, "threshold_shift_V": -0.62, "largest_force_left_eV_per_angstrom": 0.104, "dopants": {"Ca": {"effective_coordination_number": 5.29, "oxygen_bond_angstrom": 2.381, "share_of_its_oxygens_on_Si": 0.67, "share_of_its_oxygens_on_Hf": 0.29}, "La": {"effective_coordination_number": 4.97, "oxygen_bond_angstrom": 2.413, "share_of_its_oxygens_on_Si": 0.41, "share_of_its_oxygens_on_Hf": 0.65}}, "Si_O_Si_bridges": 42, "oxygens_on_one_Si": 12, "O_O_bonds": 0}, "structure_from_the_learned_potentials": {"cell_angstrom": [10.5, 10.5, 29.0], "elements": "O O O O O O O O O O Si O O Si O Si O Si Si Si O O Si O Si Si O O O O O O O O O Si Si Si Si O O O O Si Si Si Si O O O O O O Si O Si Si Si O Si Si O O O Si O O O O O O O O O Hf O O Hf O O O O Hf Hf O Hf Hf O O O O O O O Hf Hf Hf O O O Hf O O O O Hf O O O O O Hf Hf O O O O Hf O O O Hf Hf O O Hf Hf O O O Hf O Hf O O Hf Hf O Hf O Hf O O O O Ca Ca Ca O O O La O O O O La O La La Ca O", "tags": "111111010110011001101100110001111110100000001100101011010100010101000000212212122222111121121111122112211112221212222211212122112222211111212211111111111111111111", "positions_angstrom": [[3.37, 5.931, 12.971], [3.73, 0.564, 13.019], [0.649, 10.432, 10.694], [2.588, 4.366, 10.979], [10.402, 4.437, 13.739], [2.51, 1.844, 11.277], [4.453, 9.65, 6.763], [0.946, 10.322, 18.267], [8.537, 1.467, 6.314], [8.424, 7.218, 10.254], [3.601, 7.384, 12.197], [7.376, 3.233, 5.001], [0.946, 4.693, 7.003], [3.678, 4.444, 12.235], [5.553, 0.372, 10.635], [6.876, 3.673, 8.925], [5.668, 2.308, 6.526], [7.474, 9.316, 13.728], [1.659, 3.104, 10.548], [7.638, 4.477, 6.042], [7.498, 4.711, 9.965], [6.995, 2.137, 9.463], [7.037, 1.801, 5.786], [3.736, 7.984, 8.822], [1.236, 0.948, 15.392], [10.027, 10.155, 9.595], [4.227, 7.091, 6.415], [0.634, 2.072, 6.594], [2.06, 8.692, 6.896], [7.071, 8.548, 15.122], [2.34, 8.32, 11.878], [4.44, 6.77, 10.904], [8.573, 9.789, 10.31], [0.279, 3.042, 11.357], [9.602, 5.219, 11.304], [10.15, 5.696, 7.027], [2.653, 1.821, 12.939], [1.544, 3.213, 7.332], [5.978, 0.838, 9.173], [6.539, 0.26, 5.409], [0.088, 8.867, 8.729], [5.784, 6.479, 8.392], [7.687, 3.846, 7.54], [4.573, 2.698, 7.652], [4.699, 9.905, 13.68], [5.088, 7.359, 9.565], [0.469, 8.68, 7.147], [9.09, 5.178, 5.902], [6.196, 8.434, 10.013], [5.279, 3.87, 8.567], [7.479, 8.44, 12.35], [10.352, 9.984, 6.371], [4.609, 8.452, 12.959], [7.645, 8.519, 10.746], [9.738, 0.863, 8.501], [9.765, 3.923, 12.336], [5.798, 6.813, 6.784], [8.808, 5.696, 9.994], [4.536, 1.378, 8.608], [9.944, 0.983, 6.901], [3.575, 8.362, 7.233], [4.342, 9.698, 15.228], [6.461, 5.6, 5.955], [3.113, 3.313, 13.412], [6.073, 9.755, 6.626], [5.128, 3.929, 11.932], [9.519, 5.755, 8.52], [6.605, 8.215, 6.474], [3.15, 3.108, 6.991], [6.627, 10.364, 8.042], [1.504, 2.949, 8.92], [10.481, 7.232, 6.63], [4.723, 1.335, 22.181], [4.931, 2.397, 18.13], [1.221, 8.056, 23.571], [1.218, 9.31, 21.988], [0.047, 7.424, 16.706], [6.47, 5.472, 22.471], [4.873, 10.227, 18.239], [1.223, 6.585, 22.183], [6.469, 4.097, 23.941], [8.217, 9.312, 21.988], [9.97, 5.474, 22.471], [4.722, 2.805, 23.573], [8.011, 5.13, 18.344], [1.236, 3.901, 19.836], [10.043, 1.355, 18.71], [9.944, 2.677, 20.241], [8.22, 6.588, 22.181], [6.458, 5.2, 20.391], [2.976, 2.774, 20.015], [1.224, 4.059, 21.991], [6.498, 10.44, 20.242], [9.998, 10.45, 20.392], [3.174, 6.223, 18.346], [1.21, 9.188, 19.866], [5.695, 9.253, 16.552], [2.972, 1.657, 23.998], [2.97, 4.098, 23.949], [10.284, 1.362, 16.105], [8.227, 3.789, 19.889], [9.966, 1.658, 23.998], [2.972, 6.909, 23.999], [2.874, 7.993, 19.346], [6.519, 2.646, 20.096], [6.492, 6.423, 18.758], [1.264, 5.526, 18.465], [6.47, 9.349, 23.946], [8.221, 1.34, 22.172], [4.721, 6.587, 22.179], [3.002, 10.33, 20.344], [9.968, 0.222, 22.472], [4.734, 3.686, 19.885], [6.469, 6.906, 23.998], [9.97, 6.908, 23.997], [4.727, 9.311, 21.986], [4.718, 4.06, 21.99], [2.97, 0.223, 22.471], [3.044, 5.573, 16.414], [9.884, 5.212, 20.216], [1.22, 1.335, 22.188], [4.668, 9.075, 19.845], [4.722, 8.056, 23.571], [10.107, 7.937, 19.613], [2.971, 9.349, 23.94], [8.22, 2.806, 23.567], [6.569, 1.186, 18.542], [9.887, 4.876, 16.573], [8.221, 4.064, 21.985], [6.475, 1.655, 23.996], [8.22, 8.057, 23.572], [9.969, 4.1, 23.942], [6.473, 0.22, 22.47], [3.111, 5.283, 20.238], [8.298, 2.412, 18.193], [9.787, 6.244, 18.216], [8.288, 9.001, 19.85], [8.035, 7.685, 18.126], [1.22, 2.808, 23.575], [4.887, 5.051, 18.306], [2.971, 5.47, 22.476], [9.966, 9.35, 23.943], [1.033, 2.633, 18.301], [6.419, 7.914, 20.127], [8.467, 10.353, 18.4], [2.892, 1.209, 18.313], [3.073, 10.171, 10.534], [6.507, 2.193, 12.024], [5.038, 7.642, 17.846], [1.294, 1.383, 13.697], [8.463, 3.065, 12.737], [9.482, 9.402, 16.313], [2.562, 1.64, 15.996], [1.061, 9.842, 15.147], [6.464, 3.576, 15.475], [6.725, 0.407, 16.616], [1.016, 5.768, 15.346], [8.959, 9.882, 13.925], [8.656, 3.237, 15.536], [4.442, 3.554, 16.113], [0.496, 9.729, 12.867], [6.251, 10.45, 13.489]]}, "structure_after_r2SCAN": {"cell_angstrom": [10.5, 10.5, 29.0], "elements": "O O O O O O O O O O Si O O Si O Si O Si Si Si O O Si O Si Si O O O O O O O O O Si Si Si Si O O O O Si Si Si Si O O O O O O Si O Si Si Si O Si Si O O O Si O O O O O O O O O Hf O O Hf O O O O Hf Hf O Hf Hf O O O O O O O Hf Hf Hf O O O Hf O O O O Hf O O O O O Hf Hf O O O O Hf O O O Hf Hf O O Hf Hf O O O Hf O Hf O O Hf Hf O Hf O Hf O O O O Ca Ca Ca O O O La O O O O La O La La Ca O", "tags": "111111010110011001101100110001111110100000001100101011010100010101000000212212122222111121121111122112211112221212222211212122112222211111212211111111111111111111", "positions_angstrom": [[3.343, 5.935, 12.911], [3.895, 0.602, 12.974], [0.728, 10.473, 10.612], [2.603, 4.359, 10.952], [10.581, 4.306, 13.57], [2.609, 1.843, 11.232], [4.453, 9.65, 6.763], [1.395, 10.053, 17.896], [8.537, 1.467, 6.314], [8.425, 7.214, 10.145], [3.602, 7.366, 12.097], [7.376, 3.233, 5.001], [0.946, 4.693, 7.003], [3.694, 4.447, 12.191], [5.542, 0.342, 10.618], [6.876, 3.673, 8.925], [5.668, 2.308, 6.526], [7.59, 9.189, 13.59], [1.717, 3.068, 10.517], [7.638, 4.477, 6.042], [7.501, 4.709, 9.961], [6.996, 2.129, 9.413], [7.037, 1.801, 5.786], [3.736, 7.984, 8.822], [1.477, 0.709, 15.192], [10.059, 10.17, 9.579], [4.227, 7.091, 6.415], [0.634, 2.072, 6.594], [2.06, 8.692, 6.896], [7.248, 8.242, 14.87], [2.344, 8.278, 11.736], [4.465, 6.705, 10.855], [8.616, 9.783, 10.293], [0.301, 2.97, 11.226], [9.651, 5.216, 11.252], [10.15, 5.696, 7.027], [2.746, 1.787, 12.888], [1.544, 3.213, 7.332], [5.978, 0.838, 9.173], [6.539, 0.26, 5.409], [0.088, 8.867, 8.729], [5.784, 6.479, 8.392], [7.687, 3.846, 7.54], [4.573, 2.698, 7.652], [4.8, 9.856, 13.571], [5.095, 7.36, 9.546], [0.469, 8.68, 7.147], [9.09, 5.178, 5.902], [6.196, 8.449, 9.954], [5.279, 3.87, 8.567], [7.508, 8.328, 12.23], [10.352, 9.984, 6.371], [4.624, 8.454, 12.78], [7.664, 8.51, 10.649], [9.738, 0.863, 8.501], [9.852, 3.875, 12.204], [5.798, 6.813, 6.784], [8.808, 5.687, 9.973], [4.536, 1.378, 8.608], [9.944, 0.983, 6.901], [3.575, 8.362, 7.233], [4.492, 9.55, 15.109], [6.461, 5.6, 5.955], [3.13, 3.309, 13.367], [6.073, 9.755, 6.626], [5.159, 3.972, 11.934], [9.519, 5.755, 8.52], [6.605, 8.215, 6.474], [3.15, 3.108, 6.991], [6.627, 10.364, 8.042], [1.504, 2.949, 8.92], [10.481, 7.232, 6.63], [5.179, 1.042, 21.81], [5.374, 2.119, 17.756], [1.677, 7.763, 23.199], [1.674, 9.017, 21.616], [0.39, 7.132, 16.334], [6.926, 5.178, 22.099], [5.263, 9.977, 17.961], [1.679, 6.291, 21.812], [6.925, 3.804, 23.569], [8.673, 9.019, 21.616], [10.426, 5.18, 22.099], [5.179, 2.511, 23.201], [8.388, 4.836, 17.946], [1.674, 3.629, 19.463], [10.488, 1.094, 18.309], [10.378, 2.415, 19.84], [8.676, 6.294, 21.809], [6.909, 4.91, 20.02], [3.428, 2.504, 19.659], [1.68, 3.766, 21.619], [6.948, 10.142, 19.89], [10.458, 10.181, 20.024], [3.611, 5.955, 18.014], [1.633, 8.917, 19.5], [5.942, 8.984, 16.283], [3.428, 1.364, 23.627], [3.426, 3.805, 23.578], [10.57, 1.114, 15.973], [8.652, 3.501, 19.516], [10.422, 1.365, 23.626], [3.429, 6.615, 23.627], [3.293, 7.719, 18.995], [6.954, 2.35, 19.749], [6.914, 6.15, 18.417], [1.702, 5.278, 18.113], [6.926, 9.055, 23.575], [8.677, 1.047, 21.801], [5.177, 6.294, 21.808], [3.439, 10.047, 19.989], [10.424, -0.071, 22.1], [5.181, 3.405, 19.524], [6.925, 6.612, 23.626], [10.427, 6.615, 23.625], [5.183, 9.018, 21.614], [5.174, 3.766, 21.618], [3.426, -0.071, 22.099], [3.501, 5.317, 16.079], [10.296, 4.937, 19.827], [1.676, 1.042, 21.816], [5.079, 8.779, 19.528], [5.178, 7.763, 23.199], [10.546, 7.666, 19.248], [3.427, 9.056, 23.568], [8.677, 2.513, 23.195], [7.0, 0.886, 18.213], [10.316, 4.542, 16.318], [8.677, 3.771, 21.613], [6.931, 1.362, 23.624], [8.676, 7.763, 23.2], [10.425, 3.806, 23.571], [6.929, -0.074, 22.099], [3.572, 5.002, 19.872], [8.688, 2.142, 17.822], [10.191, 5.942, 17.868], [8.729, 8.714, 19.515], [8.471, 7.407, 17.791], [1.677, 2.515, 23.204], [5.333, 4.775, 17.939], [3.428, 5.177, 22.104], [10.422, 9.056, 23.572], [1.512, 2.363, 17.952], [6.852, 7.626, 19.784], [8.901, 10.09, 18.088], [3.33, 0.919, 18.002], [3.199, 10.197, 10.47], [6.534, 2.268, 12.377], [5.428, 7.369, 17.534], [1.369, 1.282, 13.555], [8.58, 3.018, 12.643], [9.713, 9.083, 16.059], [2.855, 1.394, 15.67], [1.291, 9.63, 14.865], [6.658, 2.976, 14.788], [7.142, 0.03, 16.32], [1.427, 5.502, 15.062], [9.068, 9.772, 13.762], [8.95, 2.995, 15.276], [4.759, 3.258, 15.784], [0.578, 9.604, 12.681], [6.371, 10.333, 13.415]]}, "run_times": ["melt and quench of 2 cells with the learned potential PET-MAD, 64 runs (162 atoms): 2,109 to 5,651 s each on 4 vCPUs (AMD EPYC, Intel Xeon).", "r²SCAN relaxation, 128 runs (162 atoms): 99 to 1,797 s each on 16 vCPUs (AMD EPYC, Intel Xeon).", "HSE06 single point, 4 runs (162 atoms): 420 to 709 s each on 16 vCPUs (AMD EPYC)."]}